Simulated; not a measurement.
{"series": "on hydroxylated bixbyite In₂O₃(111), with 3.4 bridging OH per nm²: H₂O replaces one Me of grafted InMe₃", "what_changes": "the number of ligands lost to the surface before", "about": "These values are gathered from the members' own records, and the series may have further members that aren't given here. A pair of members is compared in the methods that have both. The methods disagree on it if two put it in opposite orders, each by more than any stated margin, and it's otherwise too close to tell if one is within that margin. Signs are counted likewise. A percentage is null where the mean size is within the margin. Agreement between methods doesn't show that they're right.", "quantities": [{"quantity": "the barrier from the lowest earlier minimum on the surface to the saddle, in eV", "methods_and_checks": ["Plane-wave PAW DFT on slabs in the DFT code, with no zero-point terms. A learned potential proposed the structures, r²SCAN+rVV10 converged them, and any other method is a single point on those. This sort of step missed our check against measurements. Against 4 measured apparent activation energies, of silanes with silica's OH and of water with Al–CH₃, with zero-point terms added, r²SCAN+rVV10 was off by 0.27 eV on average (31% of their mean size), and too low in 2. On the same structures the error was 0.26 eV (30%) in HSE06-D3(BJ), 0.28 eV (33%) in rev-vdW-DF2, 0.48 eV (56%) in RPBE. Of 5 differences over 0.3 eV between those cases, r²SCAN+rVV10 had the right sign in 3, and was off by 0.45 eV (55%) on average. One reference was measured in supercritical CO₂, and one is our slope through two measured rates. No barrier of a metal precursor, or on a nitride, was checked. As a rough test of energies, one molecule's ligand exchanges in r²SCAN+rVV10 released this share of a whole cycle's measured heat, which includes the film's condensation: 72% for Al₂O₃. RPBE has no dispersion term, so can put a state that dispersion binds, as it does a large adsorbed molecule, far too high. The methods' agreement is therefore also counted without it."], "members": [{"member": "1", "r²SCAN+rVV10": 1.32, "HSE06-D3(BJ)": 1.44, "rev-vdW-DF2": 1.33, "RPBE": 1.36, "ωB97M-V": 1.49}, {"member": "2", "note": "Its own record lists a doubt. It counts from the gas bound at another site.", "r²SCAN+rVV10": 1.89, "HSE06-D3(BJ)": 2.0, "rev-vdW-DF2": 1.77, "RPBE": 1.52, "ωB97M-V": 2.05}], "agreement": {"margin": 0.03, "all methods but RPBE": {"on_each_member's_sign": {"agree": 2, "disagree": 0}, "on_each_pair's_order": {"agree": 1, "disagree": 0}}, "all methods": {"on_each_member's_sign": {"agree": 2, "disagree": 0}, "on_each_pair's_order": {"agree": 1, "disagree": 0}}, "HSE06-D3(BJ) against r²SCAN+rVV10": {"on_each_member's_sign": {"agree": 2, "disagree": 0}, "on_each_pair's_order": {"agree": 1, "disagree": 0}, "mean_difference": 0.115, "mean_absolute_difference_as_percent_of_the_mean_size": 7.2, "mean_absolute_difference_in_changes_between_members_as_percent_of_their_mean_size": 1.8}, "rev-vdW-DF2 against r²SCAN+rVV10": {"on_each_member's_sign": {"agree": 2, "disagree": 0}, "on_each_pair's_order": {"agree": 1, "disagree": 0}, "mean_difference": -0.055, "mean_absolute_difference_as_percent_of_the_mean_size": 4.0, "mean_absolute_difference_in_changes_between_members_as_percent_of_their_mean_size": 22.8}, "ωB97M-V against r²SCAN+rVV10": {"on_each_member's_sign": {"agree": 2, "disagree": 0}, "on_each_pair's_order": {"agree": 1, "disagree": 0}, "mean_difference": 0.165, "mean_absolute_difference_as_percent_of_the_mean_size": 10.3, "mean_absolute_difference_in_changes_between_members_as_percent_of_their_mean_size": 1.8}, "RPBE against r²SCAN+rVV10": {"on_each_member's_sign": {"agree": 2, "disagree": 0}, "on_each_pair's_order": {"agree": 1, "disagree": 0}, "mean_difference": -0.165, "mean_absolute_difference_as_percent_of_the_mean_size": 12.8, "mean_absolute_difference_in_changes_between_members_as_percent_of_their_mean_size": 71.9}}}, {"quantity": "the largest rise on the whole way from the reactants to the products, any desorption included, in eV", "methods_and_checks": ["Plane-wave PAW DFT on slabs in the DFT code, with no zero-point terms. A learned potential proposed the structures, r²SCAN+rVV10 converged them, and any other method is a single point on those. This sort of step missed our check against measurements. Against 4 measured apparent activation energies, of silanes with silica's OH and of water with Al–CH₃, with zero-point terms added, r²SCAN+rVV10 was off by 0.27 eV on average (31% of their mean size), and too low in 2. On the same structures the error was 0.26 eV (30%) in HSE06-D3(BJ), 0.28 eV (33%) in rev-vdW-DF2, 0.48 eV (56%) in RPBE. Of 5 differences over 0.3 eV between those cases, r²SCAN+rVV10 had the right sign in 3, and was off by 0.45 eV (55%) on average. One reference was measured in supercritical CO₂, and one is our slope through two measured rates. No barrier of a metal precursor, or on a nitride, was checked. As a rough test of energies, one molecule's ligand exchanges in r²SCAN+rVV10 released this share of a whole cycle's measured heat, which includes the film's condensation: 72% for Al₂O₃. RPBE has no dispersion term, so can put a state that dispersion binds, as it does a large adsorbed molecule, far too high. The methods' agreement is therefore also counted without it."], "members": [{"member": "1", "r²SCAN+rVV10": 1.32, "HSE06-D3(BJ)": 1.44, "rev-vdW-DF2": 1.33, "RPBE": 1.36, "ωB97M-V": 1.49}, {"member": "2", "note": "Its own record lists a doubt. It counts from the gas bound at another site.", "r²SCAN+rVV10": 1.89, "HSE06-D3(BJ)": 2.0, "rev-vdW-DF2": 1.77, "RPBE": 1.52, "ωB97M-V": 2.05}], "agreement": {"margin": 0.03, "all methods but RPBE": {"on_each_member's_sign": {"agree": 2, "disagree": 0}, "on_each_pair's_order": {"agree": 1, "disagree": 0}}, "all methods": {"on_each_member's_sign": {"agree": 2, "disagree": 0}, "on_each_pair's_order": {"agree": 1, "disagree": 0}}, "HSE06-D3(BJ) against r²SCAN+rVV10": {"on_each_member's_sign": {"agree": 2, "disagree": 0}, "on_each_pair's_order": {"agree": 1, "disagree": 0}, "mean_difference": 0.115, "mean_absolute_difference_as_percent_of_the_mean_size": 7.2, "mean_absolute_difference_in_changes_between_members_as_percent_of_their_mean_size": 1.8}, "rev-vdW-DF2 against r²SCAN+rVV10": {"on_each_member's_sign": {"agree": 2, "disagree": 0}, "on_each_pair's_order": {"agree": 1, "disagree": 0}, "mean_difference": -0.055, "mean_absolute_difference_as_percent_of_the_mean_size": 4.0, "mean_absolute_difference_in_changes_between_members_as_percent_of_their_mean_size": 22.8}, "ωB97M-V against r²SCAN+rVV10": {"on_each_member's_sign": {"agree": 2, "disagree": 0}, "on_each_pair's_order": {"agree": 1, "disagree": 0}, "mean_difference": 0.165, "mean_absolute_difference_as_percent_of_the_mean_size": 10.3, "mean_absolute_difference_in_changes_between_members_as_percent_of_their_mean_size": 1.8}, "RPBE against r²SCAN+rVV10": {"on_each_member's_sign": {"agree": 2, "disagree": 0}, "on_each_pair's_order": {"agree": 1, "disagree": 0}, "mean_difference": -0.165, "mean_absolute_difference_as_percent_of_the_mean_size": 12.8, "mean_absolute_difference_in_changes_between_members_as_percent_of_their_mean_size": 71.9}}}, {"quantity": "the saddle's energy from the gas, in eV", "methods_and_checks": ["Plane-wave PAW DFT on slabs in the DFT code, with no zero-point terms. A learned potential proposed the structures, r²SCAN+rVV10 converged them, and any other method is a single point on those. This sort of step missed our check against measurements. Against 4 measured apparent activation energies, of silanes with silica's OH and of water with Al–CH₃, with zero-point terms added, r²SCAN+rVV10 was off by 0.27 eV on average (31% of their mean size), and too low in 2. On the same structures the error was 0.26 eV (30%) in HSE06-D3(BJ), 0.28 eV (33%) in rev-vdW-DF2, 0.48 eV (56%) in RPBE. Of 5 differences over 0.3 eV between those cases, r²SCAN+rVV10 had the right sign in 3, and was off by 0.45 eV (55%) on average. One reference was measured in supercritical CO₂, and one is our slope through two measured rates. No barrier of a metal precursor, or on a nitride, was checked. As a rough test of energies, one molecule's ligand exchanges in r²SCAN+rVV10 released this share of a whole cycle's measured heat, which includes the film's condensation: 72% for Al₂O₃. RPBE has no dispersion term, so can put a state that dispersion binds, as it does a large adsorbed molecule, far too high. The methods' agreement is therefore also counted without it."], "members": [{"member": "1", "r²SCAN+rVV10": 0.18, "HSE06-D3(BJ)": 0.41, "rev-vdW-DF2": 0.38, "RPBE": 0.92, "ωB97M-V": 0.42}, {"member": "2", "note": "Its own record lists a doubt.", "r²SCAN+rVV10": 0.9, "HSE06-D3(BJ)": 1.07, "rev-vdW-DF2": 1.01, "RPBE": 1.32, "ωB97M-V": 1.15}], "agreement": {"margin": 0.03, "all methods but RPBE": {"on_each_member's_sign": {"agree": 2, "disagree": 0}, "on_each_pair's_order": {"agree": 1, "disagree": 0}}, "all methods": {"on_each_member's_sign": {"agree": 2, "disagree": 0}, "on_each_pair's_order": {"agree": 1, "disagree": 0}}, "HSE06-D3(BJ) against r²SCAN+rVV10": {"on_each_member's_sign": {"agree": 2, "disagree": 0}, "on_each_pair's_order": {"agree": 1, "disagree": 0}, "mean_difference": 0.2, "mean_absolute_difference_as_percent_of_the_mean_size": 37.0, "mean_absolute_difference_in_changes_between_members_as_percent_of_their_mean_size": 8.3}, "rev-vdW-DF2 against r²SCAN+rVV10": {"on_each_member's_sign": {"agree": 2, "disagree": 0}, "on_each_pair's_order": {"agree": 1, "disagree": 0}, "mean_difference": 0.155, "mean_absolute_difference_as_percent_of_the_mean_size": 28.7, "mean_absolute_difference_in_changes_between_members_as_percent_of_their_mean_size": 12.5}, "ωB97M-V against r²SCAN+rVV10": {"on_each_member's_sign": {"agree": 2, "disagree": 0}, "on_each_pair's_order": {"agree": 1, "disagree": 0}, "mean_difference": 0.245, "mean_absolute_difference_as_percent_of_the_mean_size": 45.4, "mean_absolute_difference_in_changes_between_members_as_percent_of_their_mean_size": 1.4}, "RPBE against r²SCAN+rVV10": {"on_each_member's_sign": {"agree": 2, "disagree": 0}, "on_each_pair's_order": {"agree": 1, "disagree": 0}, "mean_difference": 0.58, "mean_absolute_difference_as_percent_of_the_mean_size": 107.4, "mean_absolute_difference_in_changes_between_members_as_percent_of_their_mean_size": 44.4}}}, {"quantity": "the adsorption energy, in eV", "methods_and_checks": ["Plane-wave PAW DFT on slabs in the DFT code, with no zero-point terms. A learned potential proposed the structures, r²SCAN+rVV10 converged them, and any other method is a single point on those. This sort of step missed our check against measurements. Against 4 measured apparent activation energies, of silanes with silica's OH and of water with Al–CH₃, with zero-point terms added, r²SCAN+rVV10 was off by 0.27 eV on average (31% of their mean size), and too low in 2. On the same structures the error was 0.26 eV (30%) in HSE06-D3(BJ), 0.28 eV (33%) in rev-vdW-DF2, 0.48 eV (56%) in RPBE. Of 5 differences over 0.3 eV between those cases, r²SCAN+rVV10 had the right sign in 3, and was off by 0.45 eV (55%) on average. One reference was measured in supercritical CO₂, and one is our slope through two measured rates. No barrier of a metal precursor, or on a nitride, was checked. As a rough test of energies, one molecule's ligand exchanges in r²SCAN+rVV10 released this share of a whole cycle's measured heat, which includes the film's condensation: 72% for Al₂O₃. RPBE has no dispersion term, so can put a state that dispersion binds, as it does a large adsorbed molecule, far too high. The methods' agreement is therefore also counted without it."], "members": [{"member": "1", "r²SCAN+rVV10": -1.14, "HSE06-D3(BJ)": -1.03, "rev-vdW-DF2": -0.95, "RPBE": -0.44, "ωB97M-V": -1.07}, {"member": "2", "note": "Its own record lists a doubt. In its adsorbed state a bond of the surface's own has already changed.", "r²SCAN+rVV10": -0.99, "HSE06-D3(BJ)": -0.93, "rev-vdW-DF2": -0.76, "RPBE": -0.2, "ωB97M-V": -0.9}], "agreement": {"margin": 0.03, "all methods but RPBE": {"on_each_member's_sign": {"agree": 2, "disagree": 0}, "on_each_pair's_order": {"agree": 1, "disagree": 0}}, "all methods": {"on_each_member's_sign": {"agree": 2, "disagree": 0}, "on_each_pair's_order": {"agree": 1, "disagree": 0}}, "HSE06-D3(BJ) against r²SCAN+rVV10": {"on_each_member's_sign": {"agree": 2, "disagree": 0}, "on_each_pair's_order": {"agree": 1, "disagree": 0}, "mean_difference": 0.085, "mean_absolute_difference_as_percent_of_the_mean_size": 8.0, "mean_absolute_difference_in_changes_between_members_as_percent_of_their_mean_size": 33.3}, "rev-vdW-DF2 against r²SCAN+rVV10": {"on_each_member's_sign": {"agree": 2, "disagree": 0}, "on_each_pair's_order": {"agree": 1, "disagree": 0}, "mean_difference": 0.21, "mean_absolute_difference_as_percent_of_the_mean_size": 19.7, "mean_absolute_difference_in_changes_between_members_as_percent_of_their_mean_size": 26.7}, "ωB97M-V against r²SCAN+rVV10": {"on_each_member's_sign": {"agree": 2, "disagree": 0}, "on_each_pair's_order": {"agree": 1, "disagree": 0}, "mean_difference": 0.08, "mean_absolute_difference_as_percent_of_the_mean_size": 7.5, "mean_absolute_difference_in_changes_between_members_as_percent_of_their_mean_size": 13.3}, "RPBE against r²SCAN+rVV10": {"on_each_member's_sign": {"agree": 2, "disagree": 0}, "on_each_pair's_order": {"agree": 1, "disagree": 0}, "mean_difference": 0.745, "mean_absolute_difference_as_percent_of_the_mean_size": 70.0, "mean_absolute_difference_in_changes_between_members_as_percent_of_their_mean_size": 60.0}}}, {"quantity": "the reaction energy, in eV", "methods_and_checks": ["Plane-wave PAW DFT on slabs in the DFT code, with no zero-point terms. A learned potential proposed the structures, r²SCAN+rVV10 converged them, and any other method is a single point on those. This sort of step missed our check against measurements. Against 4 measured apparent activation energies, of silanes with silica's OH and of water with Al–CH₃, with zero-point terms added, r²SCAN+rVV10 was off by 0.27 eV on average (31% of their mean size), and too low in 2. On the same structures the error was 0.26 eV (30%) in HSE06-D3(BJ), 0.28 eV (33%) in rev-vdW-DF2, 0.48 eV (56%) in RPBE. Of 5 differences over 0.3 eV between those cases, r²SCAN+rVV10 had the right sign in 3, and was off by 0.45 eV (55%) on average. One reference was measured in supercritical CO₂, and one is our slope through two measured rates. No barrier of a metal precursor, or on a nitride, was checked. As a rough test of energies, one molecule's ligand exchanges in r²SCAN+rVV10 released this share of a whole cycle's measured heat, which includes the film's condensation: 72% for Al₂O₃. RPBE has no dispersion term, so can put a state that dispersion binds, as it does a large adsorbed molecule, far too high. The methods' agreement is therefore also counted without it."], "members": [{"member": "1", "r²SCAN+rVV10": -1.03, "HSE06-D3(BJ)": -0.78, "rev-vdW-DF2": -0.83, "RPBE": -0.68, "ωB97M-V": -0.91}, {"member": "2", "note": "Its own record lists a doubt.", "r²SCAN+rVV10": -0.26, "HSE06-D3(BJ)": -0.15, "rev-vdW-DF2": -0.2, "RPBE": -0.24, "ωB97M-V": -0.18}], "agreement": {"margin": 0.03, "all methods but RPBE": {"on_each_member's_sign": {"agree": 2, "disagree": 0}, "on_each_pair's_order": {"agree": 1, "disagree": 0}}, "all methods": {"on_each_member's_sign": {"agree": 2, "disagree": 0}, "on_each_pair's_order": {"agree": 1, "disagree": 0}}, "HSE06-D3(BJ) against r²SCAN+rVV10": {"on_each_member's_sign": {"agree": 2, "disagree": 0}, "on_each_pair's_order": {"agree": 1, "disagree": 0}, "mean_difference": 0.18, "mean_absolute_difference_as_percent_of_the_mean_size": 27.9, "mean_absolute_difference_in_changes_between_members_as_percent_of_their_mean_size": 18.2}, "rev-vdW-DF2 against r²SCAN+rVV10": {"on_each_member's_sign": {"agree": 2, "disagree": 0}, "on_each_pair's_order": {"agree": 1, "disagree": 0}, "mean_difference": 0.13, "mean_absolute_difference_as_percent_of_the_mean_size": 20.2, "mean_absolute_difference_in_changes_between_members_as_percent_of_their_mean_size": 18.2}, "ωB97M-V against r²SCAN+rVV10": {"on_each_member's_sign": {"agree": 2, "disagree": 0}, "on_each_pair's_order": {"agree": 1, "disagree": 0}, "mean_difference": 0.1, "mean_absolute_difference_as_percent_of_the_mean_size": 15.5, "mean_absolute_difference_in_changes_between_members_as_percent_of_their_mean_size": 5.2}, "RPBE against r²SCAN+rVV10": {"on_each_member's_sign": {"agree": 2, "disagree": 0}, "on_each_pair's_order": {"agree": 1, "disagree": 0}, "mean_difference": 0.185, "mean_absolute_difference_as_percent_of_the_mean_size": 28.7, "mean_absolute_difference_in_changes_between_members_as_percent_of_their_mean_size": 42.9}}}]}